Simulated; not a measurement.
{"formula": "Cu3NbTe4", "space_group": "P-43m", "property": "quasiparticle band gap", "method": {"name": "G₀W₀ from r²SCAN with the DFT code's correction for the incomplete basis, without phonons or spin–orbit coupling, but for the values that name the coupling", "program": "The DFT code, with the basis correction from", "known_error": "In our tests on 40 compounds of Cu, G₀W₀ from r²SCAN with the basis correction and the self-energy's diagonal alone missed 26 measured band gaps by 0.3 eV on average (by 14% in the median) and by 0.8 at worst, and was too wide in 6 and too narrow in 20. It lay from 0.19 eV below to 0.78 eV above the 14 measured optical gaps, which excitons can lower, and differed from them by 7% in the median. Spin–orbit coupling was included in those tests."}, "notes": ["For the gap with spin–orbit coupling, each band edge is moved as the coupling moves it in r²SCAN.", "Coordinates of k are in the reciprocal axes of the conventional cell."], "values": {"band_gap_eV": 1.65, "gap_type": "indirect", "valence_top_at": "R", "conduction_bottom_at": "X", "least_direct_gap_eV": 2.14, "least_direct_gap_at": "near k = (0.5, 0.5, 0.17)", "numerical_error_eV": 0.25, "quasiparticle_weight_at_valence_top": 0.74, "quasiparticle_weight_at_conduction_bottom": 0.74, "gap_between_the_same_states_in_r²SCAN_eV": 1.09, "gap_between_the_same_states_with_bare_exchange_eV": 7.6, "band_gap_with_spin_orbit_eV": 1.57, "least_direct_gap_with_spin_orbit_eV": 2.11}, "structure": {"cell": {"a": 5.906}, "sites": [["Cu", "3c", 0, 0.5, 0.5], ["Nb", "1b", 0.5, 0.5, 0.5], ["Te", "4e", 0.2408, 0.2408, 0.2408]], "relaxed_in": "r²SCAN+rVV10", "starting_structure": "a calculated one from the Materials Project"}, "ground_state": {"method": "r²SCAN+rVV10", "program": "dft", "energy_above_hull_meV_per_atom": 0, "band_gap_eV": 1.07, "band_gap_with_spin_orbit_eV": 0.99, "magnetic_order": "none"}, "notes_on_the_results": {"notes": ["G₀W₀ starts from r²SCAN without rVV10, whose gap on this structure is 1.09 eV.", "On 64 k-points, with the screening and the empty bands cut off at 100 eV, G₀W₀'s gap is an unconverged 1.61 eV between the final edge states. Extrapolating the mesh, from 32 and 64 points, changes that by 0.00 eV. The DFT code's own correction for the incomplete basis, taken from two further runs on that finer mesh, one without it and one with it and with the program's own choice of bands and screening cutoff, changes it by +0.04 eV. The numerical error is about ±0.25 eV, mostly from the basis. The basis's share of that error isn't measured for this crystal, but is taken as 40% of the correction, and at least 0.25 eV.", "The compact d levels of Cu converge very slowly with the basis in GW, so where they form a band edge, the gap rests on the DFT code's correction for that basis, and may be off by a few tenths of an eV.", "As is usual, this G₀W₀ takes only the self-energy's diagonal, and linearises the quasiparticle equation. The weights Z are from the runs without the basis correction.", "The DFT code gives the quasiparticle levels and their correction for the basis, and our own scripts extrapolate them in k-points and interpolate them onto a denser mesh of k-points."]}, "run_times": {"this_property": ["G₀W₀@r²SCAN quasiparticle energies with their ground state (8 atoms, 32 k-points, 535 bands, 100 eV screening cutoff): 25 s on 4 vCPUs (AMD EPYC).", "G₀W₀@r²SCAN quasiparticle energies with their ground state (8 atoms, 4×4×4 k-mesh, 535 bands, 100 eV screening cutoff): 19 s on 16 vCPUs (AMD EPYC).", "G₀W₀@r²SCAN quasiparticle energies without the basis correction, with their ground state (8 atoms, 4×4×4 k-mesh, 535 bands, 100 eV screening cutoff): 58 s on 4 vCPUs (Intel Xeon).", "G₀W₀@r²SCAN quasiparticle energies with the basis correction, with their ground state (8 atoms, 4×4×4 k-mesh, 351 bands, 100 eV screening cutoff): 55 s on 4 vCPUs (Intel Xeon).", "r²SCAN single point, 2 runs (8 atoms): 13 s (256 k-points) and 15 s (54 k-points) on 4 vCPUs.", "r²SCAN single point with band energies, 2 runs (8 atoms, 54 k-points): 7 s (bands at 19 k-points) and 8 s (bands at 13 k-points) on 4 vCPUs (Intel Xeon).", "r²SCAN+SOC single point with band energies (8 atoms, 54 k-points, with a search for the band edges over many further k-points): 10 s on 16 vCPUs (AMD EPYC).", "r²SCAN single point with band energies (8 atoms, 54 k-points, bands at 1 k-point): 5 s on 4 vCPUs (AMD EPYC).", "r²SCAN+rVV10 single point with band energies (8 atoms, 54 k-points, bands at 2 k-points): 6 s on 4 vCPUs (AMD EPYC).", "Together these used 21 vCPU-minutes."]}}